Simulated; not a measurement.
{"formula": "TlWH2Cl8", "space_group": "P-1", "property": "relaxed structure and formation energy", "method": {"name": "r²SCAN+U+rVV10 (U = 3 eV on W)", "program": "dft", "known_error": "On oxides and halides with a U in our tests, it missed measured formation enthalpies by 0.03 eV per atom and volumes by 2% on average. Its competing phases and elements may have used any of our builds. Put on one zero, their energies agreed within 0.13 meV per atom in nine of ten, but about one magnetic run in fifty ended in another state."}, "notes": ["DFT took every step of the relaxation. No distortion of lower symmetry was looked for, except any that an order of spins or orbitals brings, so the crystal may be unstable against one.", "The values with spin–orbit coupling rest on a further run, with no atom moved and the spins started along c. All the others leave it out.", "The hull is built from a list of measured and predicted phases of these elements, in the same method. Most of those were relaxed by a learned potential and then loosely by DFT, which in a few left the potential's cell as it was.", "The energies of the metals with a U, and of O₂, F₂ and Cl₂, each have a shift that is fitted to measured formation enthalpies.", "A label such as Cl1 counts that element's sites, in the structure's order.", "Our list of phases has no other structure of this formula, so none was compared.", "The formation energy isn't corrected for spin–orbit coupling.", "The magnetic orders were compared without spin–orbit coupling, which is strong on W, and can change which is lowest.", "r²SCAN+U+rVV10 can choose the wrong magnetic order, or give one to a crystal that really has none.", "A U can give moments to a compound with one d electron that really has none, as it does the metal SrVO₃, and VO₂, whose ions really pair."], "caution": "Some of these results are doubtful; see the notes after them.", "values": {"formation_energy_eV_per_atom": -0.884, "energy_above_hull_meV_per_atom": 13, "band_gap_eV": 1.15, "gap_is_direct": false, "least_direct_gap_eV": 1.39, "density_g_per_cm3": 4.06, "volume_Å3_per_atom": 22.98, "magnetic_order": "ferromagnetic", "kind_of_order_is_decided_in_this_method": false, "net_moment_μB_per_formula_unit": 1.0, "band_gap_with_spin_orbit_eV": 1.14, "dimensions_of_bonding": 3, "is_polar": false, "nearest_neighbours_Å": {"H–Cl": 1.31, "W–Cl": 2.29, "Tl–Cl": 3.43}, "neighbours": {"Tl": "12 Cl at 3.43 to 3.55 Å [TlCl₁₂ cuboctahedron]", "W": "6 Cl (2 at 2.29, 2 at 2.36 and 2 at 2.37 Å) [WCl₆ octahedron]", "H": "1 Cl at 1.31 Å, facing 1 Cl at 2.17 Å (Cl–H···Cl 173°)", "Cl1": "1 W at 2.29 Å and 1 Tl at 3.49 Å (W–Cl–Tl 94°)", "Cl2": "1 H at 2.17 Å (bonded to another atom), 1 W at 2.37 Å and 1 Tl at 3.43 Å (W–Cl–Tl 94°)", "Cl3": "1 W at 2.36 Å and 2 Tl at 3.44 and 3.55 Å", "Cl4": "1 H at 1.31 Å and 2 Tl at 3.50 and 3.53 Å (Tl–Cl–Tl 126°)"}, "lowest_mixture_of_other_formulas": [{"formula": "TlWCl6", "space_group": "C2/c", "share_of_atoms": 0.667, "formation_energy_eV_per_atom": -1.057, "structure_is_from": "OQMD"}, {"formula": "HCl", "space_group": "Cmc2_1", "share_of_atoms": 0.333, "formation_energy_eV_per_atom": -0.576, "structure_is_from": "the Materials Project"}], "energy_above_that_mixture_meV_per_atom": 13, "lower_form_from_a_second_start": {"space_group": "P-1", "cell": {"a": 6.064, "b": 6.239, "c": 7.761, "alpha": 73.61, "beta": 81.22, "gamma": 82.06}, "sites": [["Tl", "1a", 0, 0, 0], ["W", "1g", 0, 0.5, 0.5], ["H", "2i", 0.3848, 0.171, 0.2792], ["Cl", "2i", 0.208, 0.1414, 0.554], ["Cl", "2i", 0.3144, 0.6649, 0.3399], ["Cl", "2i", 0.103, 0.5428, 0.7662], ["Cl", "2i", 0.45, 0.2145, 0.1058]]}}, "structure": {"cell": {"a": 6.277, "b": 5.984, "c": 7.676, "alpha": 77, "beta": 84.39, "gamma": 79.47}, "sites": [["Tl", "1a", 0, 0, 0], ["W", "1g", 0, 0.5, 0.5], ["H", "2i", 0.4098, 0.3785, 0.1893], ["Cl", "2i", 0.2054, 0.1354, 0.5562], ["Cl", "2i", 0.3019, 0.6521, 0.3377], ["Cl", "2i", 0.1076, 0.5573, 0.7702], ["Cl", "2i", 0.4541, 0.2043, 0.107]], "relaxed_in": "r²SCAN+U+rVV10 (U = 3 eV on W)", "before_relaxation": {"source": "a calculated one from the Alexandria database", "space_group": "P-1", "cell": {"a": 6.838, "b": 7.388, "c": 7.83, "alpha": 71.61, "beta": 85.67, "gamma": 84.29}, "sites": [["Tl", "1a", 0, 0, 0], ["W", "1g", 0, 0.5, 0.5], ["H", "2i", 0.3098, 0.2994, 0.1694], ["Cl", "2i", 0.1667, 0.1932, 0.5938], ["Cl", "2i", 0.1703, 0.5647, 0.2109], ["Cl", "2i", 0.2475, 0.6216, 0.6039], ["Cl", "2i", 0.3898, 0.1427, 0.1391]]}}, "notes_on_the_results": {"notes": ["A second start reached a lower form with another magnetic state, so the kind of order isn't decided.", "The crystal's relaxation moved far from the starting structure.", "Through its 12 Cl, Tl shares faces with 2 W, edges with 4 Tl, and corners with 2 W. Through its 6 Cl, W shares faces with 2 Tl, and corners with 2 Tl.", "The crystal's strongest bonds, judged by their lengths, formed chains before its relaxation, and now form a three-dimensional network. A bond that joins them, Tl–Cl, has shortened from 4.90 to 3.44 Å.", "Started from a learned potential's guess instead, DFT relaxes the crystal into another form, with space group P-1 and 23.08 Å³ per atom, which is 3 meV per atom lower. That form is antiferromagnetic, with moments of up to 0.63 μB within atomic spheres.", "Neighbours in that form: Tl has 12 Cl at 3.41 to 3.73 Å [TlCl₁₂ cuboctahedron]. W has 6 Cl (2 at 2.31, 2 at 2.34 and 2 at 2.37 Å) [WCl₆ octahedron]. H has 1 Cl at 1.30 Å, and faces 1 Cl at 2.21 Å (Cl–H···Cl 168°). Cl1 has 1 H at 2.21 Å on another atom, 1 W at 2.37 Å and 1 Tl at 3.41 Å (W–Cl–Tl 93°). Cl2 has 1 W at 2.31 Å and 1 Tl at 3.51 Å (W–Cl–Tl 91°). Cl3 has 1 W at 2.34 Å and 2 Tl at 3.45 and 3.73 Å. Cl4 has 1 H at 1.30 Å and 2 Tl at 3.48 and 3.50 Å (Tl–Cl–Tl 121°).", "The other values and the later notes are of the crystal, and not of that form.", "The formation energy is relative to hcp Tl, W's fitted energy, H₂ molecules and Cl₂'s fitted energy.", "Occupations of the d shells' natural orbitals, out of 1 for each spin, with U = 3 eV on W: W, majority 0.98, 0.47, 0.43, 0.32 × 2 and minority 0.43, 0.42, 0.27 × 2, 0.20.", "The electrons with a U may settle in several states, and this is the lowest that a search found in this cell.", "The band gap is indirect, from the zone-boundary point k = (0, 0.5, 0.5) to the zone-boundary point k = (0.5, 0.5, 0). Both edges of the gap belong to the majority spin. The least direct gap within one spin lies at a point near k = (0.1, 0.24, −0.4). Here k is in the reciprocal axes of the conventional cell.", "The gap in r²SCAN+U+rVV10 may be too narrow, but a U on Mo or W can also open a gap in a crystal that is really a metal."]}, "run_times": {"relaxation_and_ground_state": ["The learned potential PET-MAD, first guess at the structure, which DFT may not use (12 atoms): 17 s on 4 vCPUs (AMD EPYC).", "r²SCAN+U+rVV10 single point, 34 runs (spin-polarised): from 4 s (12 atoms, 36 k-points, light settings) to 23 s (24 atoms, 40 k-points, light settings) on 16 vCPUs, summing to 6.4 min.", "r²SCAN+U+rVV10 single point, 4 runs (12 atoms, light settings): from 11 s (36 k-points) to 17 s (24 k-points, spin-polarised) on 4 vCPUs (Intel Xeon), summing to 54 s.", "r²SCAN+U+rVV10 search for the lowest filling of the orbitals, 4 runs (spin-polarised, light settings): from 48 s (24 atoms, 6 k-points) to 4.0 min (12 atoms, 8 k-points) on 4 vCPUs (Intel Xeon), summing to 9.6 min.", "r²SCAN+U+rVV10 relaxation, 12 runs (spin-polarised): from 15 s (12 atoms, 36 k-points, 3 steps) to 2.4 min (24 atoms, 72 k-points, 17 steps) on 16 vCPUs, summing to 9.6 min.", "r²SCAN+U+rVV10 relaxation (24 atoms, 84 k-points, spin-polarised, 2 steps): 5.7 min on 32 vCPUs (AMD EPYC).", "r²SCAN+U+rVV10 single point (24 atoms, 84 k-points, spin-polarised): 3.2 min on 32 vCPUs (Intel Xeon).", "r²SCAN+U+rVV10 single point with band energies, 4 runs (12 atoms, spin-polarised): from 9 s (24 k-points, bands at 17 k-points) to 34 s (144 k-points, bands at 155 k-points) on 16 vCPUs, summing to 76 s.", "r²SCAN+U+rVV10+SOC single point with band energies (12 atoms, 24 k-points, bands at 17 k-points): 18 s on 16 vCPUs (Intel Xeon).", "Together these used 10 vCPU-hours."]}}